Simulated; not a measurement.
{"formula": "ZrTeSeS", "space_group": "P2_1/m", "property": "orbital make-up of the electronic states", "method": {"name": "r²SCAN+rVV10, with Löwdin's projections of the states", "program": "our DFT code", "known_error": "In our tests on 61 crystals, our DFT code and VASP agreed within 0.05 eV on a centre and 1 point on a share nine times in ten, but another choice of orbitals often changes a share by 10 to 60% of itself, and typically moves a centre by 0.1 eV, or by 0.3 for an early metal's d and 0.7 for a metal's p."}, "notes": ["Our DFT code projects the states on free atoms' orbitals, made orthogonal by Löwdin's method, and our own script averages over energy, so counts and shares are approximate.", "A shell's centre is the mean energy of the middle 80% of its filled states, over all its element's atoms, and its marks are the means around their 10% and 90% points. Its count includes its share of the bonds, so a formally empty shell has one too.", "Energies are from the Fermi level, and states are counted down to −17 eV. A shell may have gaps between its marks, so its centre is a mean and needn't be a level. Weight in a distant band can pull a mark far out, and the centre too.", "Densities of states are of both spins, and are converged to about 5%, except beside narrow peaks and in dips. Those at the Fermi level are averaged over about 0.1 eV, so beside a steep edge they take in its tail.", "The rest of the states lies in shells that aren't named, such as most elements' outer s, or in no orbital, as between the atoms. Most metals' empty p shells aren't projected on, so their neighbours' counts and shares take in part of that weight.", "These states are calculated without spin–orbit coupling, which would split Se 4p and Te 5p."], "caution": "The crystal's structure or ground state is in some doubt; see the notes after the results.", "structure": {"cell": {"a": 5.348, "b": 3.793, "c": 10.307, "beta": 110.14}, "sites": [["Zr", "2e", 0.1514, 0.25, 0.3605], ["Te", "2e", 0.2103, 0.25, 0.8473], ["Se", "2e", 0.7045, 0.25, 0.7935], ["S", "2e", 0.725, 0.25, 0.455]], "relaxed_in": "r²SCAN+rVV10", "starting_structure": "a calculated one from the Open Quantum Materials Database"}, "values": {"filled_shells": {"Zr 4d": {"electrons_per_atom": 2.8, "centre_eV": null, "lower_mark_eV": null, "upper_mark_eV": -1.0}, "Te 5s": {"electrons_per_atom": 1.9, "centre_eV": -11.01, "lower_mark_eV": -14.1, "upper_mark_eV": -6.1}, "Te 5p": {"electrons_per_atom": 4.0, "centre_eV": -2.88, "lower_mark_eV": -6.4, "upper_mark_eV": -0.9}, "Se 4p": {"electrons_per_atom": 4.4, "centre_eV": -3.45, "lower_mark_eV": -6.6, "upper_mark_eV": -1.3}, "S 3p": {"electrons_per_atom": 4.7, "centre_eV": -3.39, "lower_mark_eV": -5.2, "upper_mark_eV": -1.7}}, "states_at_the_fermi_level_per_eV_per_atom": 0.057, "mean_states_per_eV_per_atom_in_ranges_from_the_fermi_level": {"−1.5 to 0 eV": 0.42, "−0.3 to 0 eV": 0.094, "0 to 0.3 eV": 0.032, "0 to 1.5 eV": 0.24}, "shares_at_the_fermi_level_percent": {"Te 5p": 55, "Zr 4d": 24, "Se 4p": 11, "S 3p": 5, "the rest": 5}, "states_at_the_fermi_level_per_eV_per_atom_of_its_element": {"Zr 4d": 0.055, "Te 5s": 0.001, "Te 5p": 0.12, "Se 4p": 0.025, "S 3p": 0.011}}, "ground_state": {"method": "r²SCAN+rVV10", "program": "our DFT code", "energy_above_hull_meV_per_atom": 53, "magnetic_order": "none"}, "notes_on_the_results": {"notes": ["Part of Zr 4d lies far down, among the s bands, which pull its lower mark down to −9.7 eV, and can pull its centre too, which comes out at −3.39 eV, so neither is given as a value.", "Within 1.5 eV of the Fermi level the density of states, per eV and atom and averaged over about 0.1 eV, is highest (0.98) at −1.40 eV. Within 1.5 eV of the Fermi level it is lowest (0.027) at +0.05 eV.", "The remaining notes are on the crystal's structure and ground state.", "The crystal's relaxation moved far from the starting structure.", "The ground state's bands, in r²SCAN+rVV10, touch or overlap only slightly, and that functional can close a real gap."]}, "run_times": {"this_property": ["Our DFT code, r²SCAN+rVV10 single point with density of states (8 atoms, 252 k-points, 1,547-point k-mesh for the density of states): 34 s on 16 vCPUs (AMD EPYC)."]}}